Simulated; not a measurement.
{"formula": "EuMnOsP2", "space_group": "I-4m2", "property": "Mössbauer parameters", "of": {"nucleus": "151Eu"}, "method": {"name": "r²SCAN", "program": "dft", "known_error": "In our tests its isomer shifts missed 26 measured ones by 1.3 mm/s on average, of a range of 14."}, "notes": ["The parameters are for atoms at rest. Velocities are for the γ ray of 21.54 keV. The coupling is eQVzz, for the ground level's tabulated quadrupole moment Q of +903 mb (Stone, IAEA, INDC(NDS)-0833, 2021).", "The isomer shift is against EuF₃, from the density at the nucleus by a straight line that is fitted to the measured shifts of 26 sites. It spreads the shifts of Eu(II) about half as widely again as they are measured. For Eu(III) it has held only in oxides and a fluoride. Beside Cl and Br, r²SCAN left that ion partly divalent, and its shift 4 mm/s too low. We haven't compared this nucleus's calculated couplings with measured ones.", "Spin–orbit coupling is left out, which can move the gradients at and beside Eu and Os. In our tests it moved some heavy elements' by next to nothing, and Bi's in Bi₂Se₃ by over half.", "The gradients are those of the magnetic state, whose order, uneven filling of the orbitals or slight distortion can give a site a gradient or an asymmetry that the structure's symmetry forbids.", "In a metal, Eu that is really trivalent or of intermediate valence can come out too nearly divalent, with a shift that is several mm/s too low.", "The remaining notes are on the crystal's structure and ground state.", "r²SCAN puts Eu's filled 4f levels too high, which narrows the gap of a compound of divalent Eu or closes it, and its volume can be 5% too small.", "r²SCAN can give a metal moments that are too large, or that the real one lacks, and can choose the wrong order."], "caution": "The crystal's structure or ground state is in some doubt; see the notes after the results.", "values": {"sites": {"Eu": {"isomer_shift_mm_per_s": -10.2, "quadrupole_coupling_mm_per_s": -6.55, "Vzz_1e21_V_per_m2": -5.21, "asymmetry": 0.33, "Vzz_axis": "along c"}}}, "structure": {"cell": {"a": 3.84, "c": 11.81}, "sites": [["Eu", "2a", 0, 0, 0], ["Mn", "2c", 0, 0.5, 0.25], ["Os", "2d", 0, 0.5, 0.75], ["P", "4e", 0, 0, 0.3642]], "relaxed_in": "r²SCAN", "starting_structure": "a calculated one from the Open Quantum Materials Database"}, "ground_state": {"method": "r²SCAN", "program": "dft", "energy_above_hull_meV_per_atom": 51, "magnetic_order": "antiferromagnetic"}, "notes_on_the_results": {"notes": ["No hyperfine field is given, since in our tests at Eu and Gd its contact part was 3 to 8 times the whole measured field.", "The remaining notes are on the crystal's structure and ground state.", "The crystal's relaxation moved far from the starting structure."]}, "run_times": {"this_property": ["r²SCAN single point with electric field gradients, 2 runs (10 atoms, spin-polarised): 37 s (1,056 k-points) and 2.6 min (2,250 k-points) on 16 vCPUs."]}}